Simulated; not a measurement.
{"formula": "Zr4PdAg", "space_group": "P4/mmm", "property": "optical response and colour of a metal", "method": {"name": "r²SCAN", "program": "dft", "known_error": "In our tests on 21 metals, its reflectance near 633 nm missed the measured one by 4 percentage points in the median, but by 19 to 28 in copper, TiN and AuAl₂, and in an earlier test by 38 in VN."}, "notes": ["The spectrum is that of independent particles, without local fields or spin–orbit coupling. The free electrons' damping isn't calculated, but taken as 0.1 eV. The transitions between bands are smeared by 0.1 eV, and their lifetimes, which would smooth peaks and dips, are left out.", "A reflectance is a flat surface's at normal incidence, and the colour is that of its mirror reflection in daylight. They and ε are means over polarisations. The film is free-standing and has that mean ε, and the sunlight is AM1.5G. The sphere is far smaller than the wavelength, and a value for a range is a mean over photon energy.", "The lowest plasmon is taken as the first energy at which ε₁ rises through zero with an ε₂ under 2, or under 5 if that zero is sharp. The strongest peak of energy loss can lie far higher. Over 8 eV ε₁ often grazes zero, so the plasmon can be many eV wide, and another zero could have counted. Its energy hasn't been tested against measurement."], "values": {"unscreened_plasma_energy_of_free_electrons_eV": 3.76, "least_unscreened_plasma_energy_over_polarisations_eV": 3.14, "polarisation_of_plasmon_and_onset": "across c", "lowest_plasmon_eV": 12.86, "interband_onset_eV": null, "reflectance_percent": {"450 nm": 61, "550 nm": 59, "633 nm": 62, "650 nm": 62}, "permittivity_at_633_nm": {"ε1": -2.8, "ε2": 30}, "interband_ε2": {"0.5 eV": 41, "0.75 eV": 52, "1 eV": 42, "1.25 eV": 30, "1.5 eV": 32, "2 eV": 29, "3 eV": 13, "5 eV": 8.6}, "plasmonic_quality_−ε1/ε2_at_633_nm": 0.09, "colour_CIELAB": {"L*": 82, "a*": 3, "b*": -1, "C*": 3}, "sunlight_absorbed_by_an_opaque_piece_percent": 39, "daylight_through_a_10_nm_film_percent": 18, "width_of_hyperbolic_range_eV": 0.0, "absorption_of_a_small_sphere_in_water_um2_per_um3": {"400 to 700 nm": 13, "700 to 1350 nm": 4.1}, "mean_interband_ε2_from_800_to_2500_nm": 40}, "structure": {"cell": {"a": 3.297, "c": 11.413}, "sites": [["Zr", "2g", 0, 0, 0.3321], ["Zr", "2h", 0.5, 0.5, 0.1512], ["Pd", "1a", 0, 0, 0], ["Ag", "1d", 0.5, 0.5, 0.5]], "relaxed_in": "r²SCAN", "starting_structure": "a calculated one from the Open Quantum Materials Database"}, "ground_state": {"method": "r²SCAN", "program": "dft", "energy_above_hull_meV_per_atom": 0, "magnetic_order": "none"}, "notes_on_the_results": {"notes": ["The free electrons' plasma energy is 3.76 eV (4.0 across c and 3.1 along c). The plasmon is given for light polarised across c, where the crystal conducts best. That polarisation's ε₁ first rises through zero at 0.56 eV, but with an ε₂ of 30 that is too damped to count as a plasmon. The lowest zero that is sharp, or has little loss, is the plasmon at 12.86 eV.", "Up to 8 eV, the mean ε₂ of the transitions between bands has local peaks of 54 at 0.8 eV and 12 at 4.6 eV. For light polarised across c, the ε₂ of the transitions between bands is already over 1 at 0.3 eV, the lowest energy that is looked at, so no onset is given. A clear window, in which it stays under 1 just above the plasmon, is looked for only where the plasmon lies under 5 eV.", "Between 0.5 and 5 eV, a small sphere of it in water absorbs with its most prominent peak at 3.80 eV, where its cross-section for each volume is 51 μm² per μm³ and ε is −2.3 + 7.2i for the polarisation that absorbs most. The sphere's plasmon needs ε₁ near −3.5 and a small ε₂.", "From 0.67 eV to 1.37 eV, ε₁ is negative for one polarisation and positive for another, and that is the widest of several such stretches. But to count as hyperbolic it has to be larger in size than ε₂ in both, and no such range is 0.05 eV wide. Within that stretch it comes nearest at 0.85 eV, where ε is 18 + 50i across c and −23 + 68i along c."]}, "run_times": {"this_property": ["r²SCAN single point with independent-particle optics (6 atoms, 484 k-points, 242-point k-mesh for the optics, 105 bands, k·p interpolation between the k-points): 66 s on 4 vCPUs (AMD EPYC)."]}}